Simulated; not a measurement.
{"formula": "Cs2Ni3Te4", "space_group": "Fmmm", "property": "band gap", "method": {"name": "HSE06, without phonons or spin–orbit coupling, but for the values that name the coupling", "program": "dft", "known_error": "In our tests on eight compounds of Cr, Fe, Co or Ni without moments, HSE06's gap was always wider than the measured one, by 0.5 to 2.3 eV, about as much as it lay above plain r²SCAN's."}, "notes": ["HSE06's band edges were sought on its k-mesh, at points where the ground state's bands lie at or near their edges, and where its own levels pointed to a narrower gap. So a place that symmetry doesn't fix is usually taken from those bands, and is only rough.", "The change that spin–orbit coupling makes to the gap is from HSE06 made self-consistent with it.", "Coordinates of k are in the reciprocal axes of the conventional cell."], "structure": {"cell": {"a": 6.599, "b": 11.396, "c": 14.622}, "sites": [["Cs", "8i", 0, 0, 0.3517], ["Ni", "4a", 0, 0, 0], ["Ni", "8e", 0.25, 0.25, 0], ["Te", "16m", 0, 0.1669, 0.1111]], "relaxed_in": "r²SCAN+rVV10", "starting_structure": "a calculated one from the Open Quantum Materials Database"}, "values": {"band_gap_eV": 1.39, "gap_type": "indirect", "valence_top_at": "near k = (0.67, 0, 0)", "conduction_bottom_at": "near k = (0.42, 0.03, 1)", "least_direct_gap_eV": 1.71, "least_direct_gap_at": "near k = (0.69, 0, 0)", "band_gap_with_spin_orbit_eV": 1.36, "least_direct_gap_with_spin_orbit_eV": 1.68}, "ground_state": {"method": "r²SCAN+rVV10", "program": "dft", "energy_above_hull_meV_per_atom": 26, "band_gap_eV": 0.55, "band_gap_with_spin_orbit_eV": 0.54, "magnetic_order": "none"}, "run_times": {"this_property": ["HSE06 single point with band energies, 2 runs (9 atoms): 17 s (3×3×3 k-mesh, bands at 2 k-points) and 33 s (63 k-points, bands at 10 k-points) on 16 vCPUs (Intel Xeon).", "HSE06+SOC single point with band energies (9 atoms, 3×3×3 k-mesh, bands at 2 k-points): 57 s on 32 vCPUs (Intel Xeon).", "Together these used 44 vCPU-minutes."]}}